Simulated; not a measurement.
{"formula": "KIn5Se8", "space_group": "C2/m", "property": "relaxed structure and formation energy", "method": {"name": "r²SCAN+rVV10", "program": "dft", "known_error": "On compounds with a large volume per atom in our tests, it missed measured formation enthalpies by 0.06 eV per atom and volumes by 1.7% on average. Its competing phases and elements may have used any of our builds. Put on one zero, their energies agreed within 0.13 meV per atom in nine of ten, but about one magnetic run in fifty ended in another state."}, "notes": ["The hull is built from a list of measured and predicted phases of these elements, in the same method. Most of those were relaxed by a learned potential and then loosely by DFT, which in a few left the potential's cell as it was.", "A label such as In1 counts that element's sites, in the structure's order.", "The formation energy is relative to bcc K, fcc In and trigonal Se.", "Our list of phases has no other structure of this formula, so none was compared.", "The gap in r²SCAN+rVV10 is typically 20 to 30% too narrow, by our tests."], "structure": {"cell": {"a": 19.855, "b": 4.017, "c": 9.7, "beta": 101.99}, "sites": [["K", "2a", 0, 0, 0], ["In", "2d", 0, 0.5, 0.5], ["In", "4i", 0.1389, 0, 0.3934], ["In", "4i", 0.2187, 0, 0.8392], ["Se", "4i", 0.0874, 0, 0.6206], ["Se", "4i", 0.2597, 0, 0.3447], ["Se", "4i", 0.3384, 0, 0.0294], ["Se", "4i", 0.4372, 0, 0.7301]], "relaxed_in": "r²SCAN+rVV10", "before_relaxation": {"source": "a calculated one, made by putting other elements into a structure from the Materials Project or the Crystallography Open Database and relaxing it with the learned potential PET-OMat", "space_group": "C2/m", "cell": {"a": 20.318, "b": 4.034, "c": 10.214, "beta": 100.25}, "sites": [["K", "2a", 0, 0, 0], ["In", "2d", 0, 0.5, 0.5], ["In", "4i", 0.1299, 0, 0.3681], ["In", "4i", 0.2291, 0, 0.8454], ["Se", "4i", 0.0901, 0, 0.5992], ["Se", "4i", 0.252, 0, 0.3317], ["Se", "4i", 0.3374, 0, 0.0425], ["Se", "4i", 0.446, 0, 0.7412]]}}, "values": {"formation_energy_eV_per_atom": -0.806, "energy_above_hull_meV_per_atom": 0, "cohesive_energy_eV_per_atom": 3.36, "band_gap_eV": 1.12, "gap_is_direct": false, "least_direct_gap_eV": 1.23, "density_g_per_cm3": 5.46, "volume_Å3_per_atom": 27.03, "magnetic_order": "none", "dimensions_of_bonding": 3, "is_polar": false, "nearest_neighbours_Å": {"In–Se": 2.54, "K–Se": 3.33}, "neighbours": {"K": "8 Se (4 at 3.33 and 4 at 3.85 Å) [distorted KSe₈ cube; 2 more Se at 4.38 Å]", "In1": "6 Se (4 at 2.75 and 2 at 2.77 Å) [InSe₆ octahedron, angles 86 to 94°]", "In2": "4 Se (1 at 2.54, 1 at 2.62 and 2 at 2.65 Å) [InSe₄, with angles of 95, 99, 113 and 135°]", "In3": "6 Se at 2.69 to 3.00 Å [InSe₆ octahedron, uneven bonds, angles 77 to 102°]", "Se1": "4 In (1 at 2.62, 2 at 2.75 and 1 at 3.00 Å)", "Se2": "3 In (1 at 2.54 and 2 at 2.78 Å)", "Se3": "3 In (1 at 2.69 and 2 at 2.75 Å) and 2 K at 3.85 Å", "Se4": "3 In (2 at 2.65 and 1 at 2.77 Å) and 2 K at 3.33 Å"}, "shortest_distances_of_other_pairs_Å": {"In–In": 3.7}, "lowest_mixture_of_other_formulas": [{"formula": "In2Se3", "space_group": "I4_1/amd", "share_of_atoms": 0.714, "formation_energy_eV_per_atom": -0.674, "structure_is_by_analogy": true}, {"formula": "KInSe2", "space_group": "I4/mcm", "share_of_atoms": 0.286, "formation_energy_eV_per_atom": -1.109, "structure_is_by_analogy": true}], "energy_above_that_mixture_meV_per_atom": -7}, "notes_on_the_results": {"notes": ["DFT reaches this structure both by itself and after a learned potential has taken the relaxation's first steps. No distortion of lower symmetry was looked for, except any that an order of spins or orbitals brings, so the crystal may be unstable against one.", "Through its 6 Se, In1 shares edges with 6 In, and corners with 4 In (In–Se–In 133°). Through its 4 Se, In2 shares edges with 2 In, and corners with 5 In (In–Se–In 99 to 113°). Through its 6 Se, In3 shares edges with 4 In, and corners with 5 In (In–Se–In 99 to 133°). That count leaves out K.", "The KInSe₂ in the mixture lies 14 meV per atom below a measured form, which is in space group C2/c (COD 1526917).", "No moments survive from a start with parallel spins.", "The band gap is indirect, from a point near k = (1, 0.2, 0) to Γ. The least direct gap lies at Γ. Here k is in the reciprocal axes of the conventional cell."]}, "run_times": {"relaxation_and_ground_state": ["The learned potential PET-MAD, first guess at the structure, which DFT may not use (14 atoms): 9 s on 4 vCPUs (Intel Xeon).", "r²SCAN+rVV10 single point, 3 runs (14 atoms): from 11 s (24 k-points, spin-polarised) to 25 s (108 k-points) on 4 vCPUs (Intel Xeon 6975P-C), summing to 54 s.", "r²SCAN+rVV10 relaxation, 3 runs (14 atoms): from 17 s (24 k-points, 7 steps) to 23 s (25 k-points, 2 steps) on 4 vCPUs (Intel Xeon), summing to 61 s.", "r²SCAN+rVV10 single point with band energies, 3 runs (14 atoms, 24 k-points): from 11 s (bands at 15 k-points) to 36 s (bands at 39 k-points) on 4 vCPUs, summing to 80 s.", "Together these used 14 vCPU-minutes."]}}